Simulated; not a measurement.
{"formula": "PuAuSbH", "space_group": "P4/nmm", "property": "relaxed structure and formation energy", "method": {"name": "r²SCAN", "program": "dft", "known_error": "On compounds of Pa to Cm in our tests, with or without rVV10, it missed over 50 measured formation enthalpies by 0.07 to 0.08 eV per atom and 147 volumes by 2.2% on average. Its competing phases and elements may have used any of our builds. Put on one zero, their energies agreed within 0.13 meV per atom in nine of ten, but about one magnetic run in fifty ended in another state."}, "notes": ["A learned potential took the relaxation's first steps, and DFT finished it. No distortion of lower symmetry was looked for, except any that an order of spins or orbitals brings, so the crystal may be unstable against one.", "The values with spin–orbit coupling rest on a further run, with no atom moved and the spins started along c. All the others leave it out. With Pa to Cm we haven't tested the coupling's effect on the formation energy against measurement, and it can differ much between functionals and between programs.", "The hull is built from a list of measured and predicted phases of these elements, in the same method. Most of those were relaxed by a learned potential and then loosely by DFT, which in a few left the potential's cell as it was.", "In our tests the cohesive energies of 22 transition metals missed by 0.4 eV per atom on average, and a compound carries its elements' errors in proportion.", "In our tests the cohesive energies of Th to Cm missed by up to 1 eV per atom.", "The density takes Pu's mass number as 244.", "The states at the Fermi level are averaged over about 0.1 eV.", "The formation energy leaves out zero-point energy, which matters with so much hydrogen.", "Our list of phases has no other structure of this formula, so none was compared.", "A partly filled 5f shell has several states in r²SCAN, and a calculation can end in one that is up to 0.1 eV per atom above the lowest, with another gap and another ranking of the magnetic orders. In our tests, r²SCAN's volumes for metals with moments on plutonium ran from 6% too small to 10% too large.", "The moments on plutonium are the spins alone, without the orbital moment, which opposes the spin and is usually as large or larger. The real moments on plutonium, and their order, may be quite different, and in many such metals they vanish. With five 5f electrons plutonium's real moment is about 1 μB at most, and with six it is zero, so a larger spin here doesn't mean a larger real moment.", "Plutonium has no stable isotope, so this crystal is radioactive.", "DFT can miss strong correlation in the 5f bands of plutonium, so the real states at the Fermi level may be quite different.", "r²SCAN can give a metal moments that are too large, or that the real one lacks, and can choose the wrong order."], "structure": {"origin_choice": 2, "cell": {"a": 4.363, "c": 7.822}, "sites": [["Pu", "2c", 0.25, 0.25, 0.3554], ["Au", "2a", 0.75, 0.25, 0], ["Sb", "2c", 0.25, 0.25, 0.7737], ["H", "2b", 0.75, 0.25, 0.5]], "relaxed_in": "r²SCAN", "before_relaxation": {"source": "a calculated one from the Alexandria database", "space_group": "P4/nmm", "origin_choice": 2, "cell": {"a": 4.314, "c": 7.882}, "sites": [["Pu", "2c", 0.25, 0.25, 0.3653], ["Au", "2a", 0.75, 0.25, 0], ["Sb", "2c", 0.25, 0.25, 0.7679], ["H", "2b", 0.75, 0.25, 0.5]]}}, "values": {"formation_energy_eV_per_atom": -0.589, "energy_above_hull_meV_per_atom": 24, "cohesive_energy_eV_per_atom": 3.47, "band_gap_eV": 0.0, "states_at_fermi_level_per_eV_per_atom": 0.52, "unenhanced_sommerfeld_coefficient_mJ_per_K2_per_mol_of_atoms": 1.23, "density_g_per_cm3": 12.58, "volume_Å3_per_atom": 18.61, "magnetic_order": "antiferromagnetic", "kind_of_order_is_decided_in_this_method": true, "net_moment_μB_per_formula_unit": 0.0, "formation_energy_with_spin_orbit_eV_per_atom": -0.559, "band_gap_with_spin_orbit_eV": 0.0, "states_at_fermi_level_with_spin_orbit_per_eV_per_atom": 0.47, "dimensions_of_bonding": 3, "is_polar": false, "nearest_neighbours_Å": {"Pu–H": 2.46, "Au–Sb": 2.81}, "neighbours": {"Pu": "4 H at 2.46 Å, 5 Sb (4 at 3.25 and 1 at 3.27 Å) and 4 Au at 3.53 Å", "Au": "4 Sb at 2.81 Å, 4 Au at 3.08 Å and 4 Pu at 3.53 Å", "Sb": "4 Au at 2.81 Å and 5 Pu (4 at 3.25 and 1 at 3.27 Å)", "H": "4 Pu at 2.46 Å [HPu₄ tetrahedron, angles 102 to 125°]"}, "shortest_distances_of_other_pairs_Å": {"Pu–Pu": 3.83}, "lowest_mixture_of_other_formulas": [{"formula": "PuAuSb2", "space_group": "P4/nmm", "share_of_atoms": 0.5, "formation_energy_eV_per_atom": -0.648, "structure_is_by_analogy": true}, {"formula": "PuH3", "space_group": "P6_3/mmc", "share_of_atoms": 0.333, "formation_energy_eV_per_atom": -0.592, "structure_is_from": "the Materials Project"}, {"formula": "PuAu3", "space_group": "Pmmn", "share_of_atoms": 0.167, "formation_energy_eV_per_atom": -0.55, "structure_is_by_analogy": true}], "energy_above_that_mixture_meV_per_atom": 24}, "notes_on_the_results": {"notes": ["Through its 4 H, Pu shares edges with 4 Pu, and corners with 4 Pu (Pu–H–Pu 125°). That count leaves out Au and Sb.", "The formation energy is relative to distorted δ-Pu (not its usual form, antiferromagnetic in r²SCAN, unlike the real metal), fcc Au, rhombohedral Sb and H₂ molecules.", "In its magnetic order, a distortion shifts atoms by up to 0.04 Å, which is averaged out in the structure that is given. Before that averaging, half of Pu has 4 H at 2.44 to 2.49 Å and half has 4 H at 2.41 to 2.49 Å."]}, "run_times": {"relaxation_and_ground_state": ["The learned potential PET-OMat, first guess at the structure, which DFT may not use (8 atoms): 9 s on 4 vCPUs (AMD EPYC).", "r²SCAN single point, 9 runs (spin-polarised): from 32 s (8 atoms, 192 k-points, light settings) to 1.8 min (16 atoms, 128 k-points, light settings) on 4 vCPUs (Intel Xeon), summing to 9.8 min.", "r²SCAN single point, 7 runs (spin-polarised): from 59 s (32 atoms, 54 k-points, light settings) to 21 min (32 atoms, 160 k-points) on 16 vCPUs, summing to 39 min.", "r²SCAN single point, 3 runs (32 atoms, spin-polarised): from 4.5 min (48 k-points, light settings) to 2.2 h (160 k-points) on 32 vCPUs, summing to 2.5 h.", "r²SCAN relaxation, 3 runs (spin-polarised): from 71 s (8 atoms, 294 k-points, 6 steps) to 37 min (32 atoms, 90 k-points, 7 steps) on 16 vCPUs (Intel Xeon), summing to 45 min.", "r²SCAN relaxation, with its SCF unconverged (32 atoms, 72 k-points, spin-polarised): 21 min on 16 vCPUs (Intel Xeon).", "r²SCAN relaxation, unfinished (32 atoms, 72 k-points, spin-polarised): 5.0 h on 32 vCPUs (Intel Xeon).", "r²SCAN single point, with its SCF unconverged (32 atoms, 160 k-points, spin-polarised): 35 min on 16 vCPUs (Intel Xeon).", "r²SCAN single point with band energies (32 atoms, 160 k-points, bands at 245 k-points, spin-polarised): 23 min on 16 vCPUs (Intel Xeon).", "r²SCAN single point with density of states (32 atoms, 36 k-points, 288-point k-mesh for the density of states, spin-polarised): 3.7 min on 16 vCPUs (Intel Xeon).", "r²SCAN+SOC single point with density of states (32 atoms, 36 k-points, 288-point k-mesh for the density of states): 2.0 h on 16 vCPUs (Intel Xeon).", "Together these used 317 vCPU-hours."]}}